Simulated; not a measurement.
{"formula": "Sr2NbVO6", "space_group": "I4/m", "property": "refractive index and optical absorption", "method": {"name": "r²SCAN+U by independent particles, moved to HSE06's gap, without excitons, local fields, phonons or spin–orbit coupling", "program": "dft", "known_error": "We have no test on magnets, and in our tests on 54 other crystals with direct gaps over 1.2 eV, it missed the refractive index measured below the gap by 3% on average."}, "notes": ["HSE06 can hold up moments and open a false gap in a compound that is really a metal, as many with one d electron or a mixed valence are.", "The onsets share the error of HSE06's gap. In our tests on seven magnetic oxides of Ti or V, HSE06's gap was 0.9 to 2.2 eV wider than the measured one.", "The remaining notes are on the crystal's structure and ground state.", "In our tests on oxides, the gap in r²SCAN with a U missed measured ones by 0.5 eV on average, and was about as often too wide as too narrow.", "r²SCAN+U can choose the wrong magnetic order, or give one to a crystal that really has none.", "With a U, an order of the d orbitals can distort a crystal far more than it really does."], "caution": "Some of these results are doubtful; see the notes after them.", "structure": {"cell": {"a": 5.546, "c": 8.082}, "sites": [["Sr", "4d", 0, 0.5, 0.25], ["Nb", "2a", 0, 0, 0], ["V", "2b", 0, 0, 0.5], ["O", "4e", 0, 0, 0.2454], ["O", "8h", 0.2149, 0.2863, 0]], "relaxed_in": "r²SCAN+U (U = 1 eV on V)", "starting_structure": "a calculated one from the Open Quantum Materials Database"}, "values": {"refractive_index_at_long_wavelengths": 2.22, "electronic_permittivity": 4.93, "refractive_index_at_589_nm": 2.33, "refractive_index_at_589_nm_by_polarisation": {"across c": 2.32, "along c": 2.35}, "birefringence_at_long_wavelengths": 0.01, "birefringence_at_589_nm": 0.027, "abbe_number": null, "onset_of_direct_absorption_at_1_per_μm_eV": 3.48, "onset_above_band_gap_eV": 1.76, "onset_of_direct_absorption_at_10_per_μm_eV": 3.58, "direct_absorption_at_589_nm_per_μm": 0.024, "efficiency_of_an_ideal_solar_cell_0.5_μm_thick_by_direct_absorption_percent": 1.6}, "ground_state": {"method": "r²SCAN+U", "program": "dft", "energy_above_hull_meV_per_atom": 0, "magnetic_order": "antiferromagnetic"}, "notes_on_the_results": {"notes": ["Every transition is moved up by 1.17 eV, which makes the least direct gap 1.80 eV, as in HSE06. The band gap in HSE06 is 1.72 eV, and without phonons nothing is absorbed between the two.", "The transition across r²SCAN+U's least direct gap is forbidden or nearly so: its Kane energy 2|p|²/m is under 0.01 eV. The first transition at that point whose mean Kane energy is 1 eV or more lies 1.83 eV higher.", "Direct absorption that is under 1 per μm, but can still matter in a thick piece, begins at the least direct gap of 1.80 eV.", "The polarisations' onsets lie close together: their spread, from where one reaches 1 per μm to where all do, is 0.06 eV.", "Up to 9 eV, the mean ε₂, smoothed by 0.1 eV, has peaks of 11 at 3.7 eV, 7.1 at 6.5 eV and 4.9 at 7.6 eV.", "Light of 589 nm lies above the direct gap, so the index there is the real part of a complex one, which we haven't tested and which can change fast with the wavelength. The mean index rises by 0.1043 from 656 to 486 nm, for an Abbe number of 12.8, which doesn't count, since the crystal absorbs at or near those wavelengths.", "Sunlight (AM1.5G) offers 21.9 mA/cm² above the band gap of 1.72 eV, of which a film 500 nm thick on a mirror, with no reflection at its front, absorbs 1.3 by direct transitions. With only the radiative loss of a perfect absorber with that gap, a film's efficiency would be 1.6%. That is as uncertain as the absorption near the edge.", "The shift exceeds the gap that it corrects, so the strength of the absorption near the edge is uncertain. Where that absorption is strong, the index is uncertain too, even at long wavelengths. In a magnet one shift for all transitions is crude, and those within an ion's own shell, which colour many such crystals, are missing.", "The remaining notes are on the crystal's structure and ground state.", "The crystal's relaxation began in space group Fm-3m with 10 atoms in the primitive cell, and didn't keep that symmetry."]}, "run_times": {"this_property": ["HSE06 single point with band energies (20 atoms, 32 k-points, bands at 1 k-point, spin-polarised): 28 s on 16 vCPUs (AMD EPYC).", "r²SCAN+U single point with independent-particle optics (20 atoms, 150 k-points, 75-point k-mesh for the optics, 178 bands, k·p interpolation between the k-points, spin-polarised): 92 s on 16 vCPUs (AMD EPYC).", "r²SCAN+U single point with independent-particle optics (20 atoms, 150 k-points, 1 k-point for the optics, 66 empty bands, spin-polarised): 62 s on 16 vCPUs (AMD EPYC).", "Together these used 49 vCPU-minutes."]}}